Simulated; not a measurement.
{"formula": "LiH6I", "space_group": "Immm", "property": "band gap", "method": {"name": "HSE06, without phonons or spin–orbit coupling, but for the values that name the coupling", "program": "dft"}, "notes": ["HSE06's band edges were sought on its k-mesh, at points where the ground state's bands lie at or near their edges, and where its own levels pointed to a narrower gap. So a place that symmetry doesn't fix is usually taken from those bands, and is only rough.", "The change that spin–orbit coupling makes to the gap is from HSE06 made self-consistent with it.", "Coordinates of k are in the reciprocal axes of the conventional cell."], "structure": {"cell": {"a": 4.804, "b": 5.363, "c": 9.943}, "sites": [["Li", "2a", 0, 0, 0], ["H", "4h", 0, 0.4296, 0.5], ["H", "8l", 0, 0.07, 0.2127], ["I", "2d", 0.5, 0, 0.5]], "relaxed_in": "r²SCAN+rVV10", "starting_structure": "a calculated one from the Alexandria database"}, "values": {"band_gap_eV": 5.84, "gap_type": "indirect", "valence_top_at": "near k = (0, 0.44, 0.01)", "conduction_bottom_at": "near k = (0.13, 0.62, 0)", "least_direct_gap_eV": 5.88, "least_direct_gap_at": "near k = (0, 0.54, 0.04)", "band_gap_with_spin_orbit_eV": 5.65, "least_direct_gap_with_spin_orbit_eV": 5.71}, "ground_state": {"method": "r²SCAN+rVV10", "program": "dft", "energy_above_hull_meV_per_atom": 70, "band_gap_eV": 5.27, "band_gap_with_spin_orbit_eV": 5.09, "magnetic_order": "none"}, "notes_on_the_results": {"notes": ["At their nearest, the two edges' k-points lie 0.28 Å⁻¹ apart."], "on_the_method": {"known_error": "In our tests on ten ionic halides to which it gave 4 to 6 eV, HSE06 was 1.1 to 2.6 eV narrower than the measured band gap."}}, "run_times": {"this_property": ["HSE06 single point with band energies, 2 runs (8 atoms): 9 s (48 k-points, bands at 6 k-points) and 10 s (32 k-points, bands at 4 k-points) on 16 vCPUs (Intel Xeon).", "HSE06+SOC single point with band energies (8 atoms, 32 k-points, bands at 4 k-points): 24 s on 16 vCPUs (Intel Xeon).", "Together these used 11 vCPU-minutes."]}}